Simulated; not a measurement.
{"formula": "CaZn4Sn3", "space_group": "P4/mmm", "property": "plasma frequency and Fermi velocity", "method": {"name": "r²SCAN", "program": "The DFT code and BoltzTraP2 26.3.1", "known_error": "In our tests on 28 metals, its plasma frequencies missed the measured ones by 13% in the median and were mostly too high, most of all in the magnets Fe and FeSn, at 1.7 and 2.6 times the measured."}, "notes": ["BoltzTraP2 interpolated the bands from 4830 irreducible k-points. The sums over the Fermi surface are at 300 K, without spin–orbit coupling. The plasma frequency is Drude's, unscreened. All electrons are taken to have one mean free path λ, which isn't calculated. Correlations that make electrons heavier are left out.", "The remaining notes are on the crystal's structure and ground state.", "r²SCAN puts grey tin, the reference for Sn, about 0.1 eV per atom too far below white tin, the metal (against the real difference in Mehl et al., arXiv:2010.07168). So a metal's formation energy can be about 0.1 eV too high for each Sn atom, as our fit to measured intermetallics also finds, with a wide scatter. That changes its energy above the hull only where elemental Sn is a competing phase."], "structure": {"cell": {"a": 4.758, "c": 8.101}, "sites": [["Ca", "1a", 0, 0, 0], ["Zn", "4i", 0, 0.5, 0.3291], ["Sn", "1b", 0, 0, 0.5], ["Sn", "2h", 0.5, 0.5, 0.172]], "relaxed_in": "r²SCAN", "starting_structure": "a guess, made by putting other elements into a known structure and scaling its cell"}, "values": {"plasma_frequency_eV": 4.35, "rms_fermi_velocity_1e5_m_per_s": 7.47, "resistivity_times_mean_free_path_1e-16_ohm_m2": 20.6, "lowest_plasma_frequency_eV": 3.48, "highest_plasma_frequency_eV": 4.73, "resistivity_times_mean_free_path_along_best_axis_1e-16_ohm_m2": 18.3, "resistivity_times_mean_free_path_along_worst_axis_1e-16_ohm_m2": 27.6}, "ground_state": {"method": "r²SCAN", "program": "dft", "energy_above_hull_meV_per_atom": 138, "magnetic_order": "none"}, "notes_on_the_results": {"notes": ["The plasma frequency is 4.73 eV in the ab plane and 3.48 along c, with a root mean square of 4.35. On their own k-mesh, these sums have 0.30 states per eV and atom at the Fermi level.", "The resistivity times λ is 18.3 × 10⁻¹⁶ Ω m² in the ab plane and 27.6 along c, with a harmonic mean of 20.6."]}, "run_times": {"this_property": ["r²SCAN single point with band energies, 2 runs (8 atoms, 256 k-points): 11 s (bands at 50 k-points) and 16 s (bands at 126 k-points) on 4 vCPUs (AMD EPYC).", "r²SCAN single point with band energies, 10 runs (8 atoms, 256 k-points): from 8 s (bands at 288 k-points) to 34 s (bands at 2,415 k-points) on 16 vCPUs (AMD EPYC), summing to 2.8 min.", "BoltzTraP2, band interpolation and Boltzmann transport, 5 runs (8 atoms, 6 bands): from 10 s (50 irreducible k-points) to 30 s (1,785 irreducible k-points) on 4 vCPUs (AMD EPYC), summing to 74 s.", "BoltzTraP2, band interpolation and Boltzmann transport (8 atoms, 6 bands, 4,830 irreducible k-points): 2.6 min on 32 vCPUs (AMD EPYC).", "Together these used 2.3 vCPU-hours."]}}